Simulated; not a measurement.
{"formula": "K3LaTe2O9", "space_group": "P6_3/mmc", "property": "dielectric response", "method": {"name": "r²SCAN perturbation theory, at 0 K", "program": "dft", "known_error": "In our tests against measurements, in r²SCAN, electronic permittivities of main-group and closed-shell compounds were typically 4% too high (65 crystals)."}, "notes": ["The indices and the reflectance, at normal incidence, hold well below the gap and above the vibrations, and the polarisability is by Clausius and Mossotti's relation. A single permittivity is a mean over directions, and the single index and the reflectance follow from the mean electronic permittivity. The principal indices are listed lowest first, and the birefringence is their spread.", "Tensors have x along a and y in the plane of a and b, and a Born tensor is that of the atom at its site's listed position, with a row for each direction of the field. An element's sites are numbered in the structure's order.", "The listed frequencies are harmonic, at Γ and transverse, with each degenerate set given once, and a negative one is imaginary. Stability away from Γ wasn't calculated.", "The values leave out spin–orbit coupling.", "The remaining notes are on the crystal's structure and ground state.", "The gap in r²SCAN is typically 20 to 30% too narrow, by our tests."], "structure": {"cell": {"a": 6.075, "c": 15.1}, "sites": [["K", "2b", 0, 0, 0.25], ["K", "4f", "1/3", "2/3", 0.1172], ["La", "2a", 0, 0, 0], ["Te", "4f", "1/3", "2/3", 0.6561], ["O", "6h", 0.5288, 0.0576, 0.25], ["O", "12k", 0.1794, 0.3588, 0.5946]], "relaxed_in": "r²SCAN", "starting_structure": "a measured one from the Crystallography Open Database"}, "values": {"static_permittivity": null, "electronic_permittivity": 3.15, "ionic_permittivity": null, "refractive_index": 1.77, "principal_refractive_indices": [1.751, 1.751, 1.821], "birefringence": 0.071, "reflectance_below_the_gap": 0.078, "electronic_polarisability_Å3_per_formula_unit": 24.1, "static_permittivity_tensor": null, "electronic_permittivity_tensor": [[3.07, 0, 0], [0, 3.07, 0], [0, 0, 3.32]], "born_charges_e": [{"site": "K1", "mean": 1.17, "tensor": [[1.22, 0, 0], [0, 1.22, 0], [0, 0, 1.06]]}, {"site": "K2", "mean": 1.22, "tensor": [[1.26, 0, 0], [0, 1.26, 0], [0, 0, 1.15]]}, {"site": "La", "mean": 4.74, "tensor": [[4.62, 0, 0], [0, 4.62, 0], [0, 0, 4.98]]}, {"site": "Te", "mean": 4.78, "tensor": [[4.35, 0, 0], [0, 4.35, 0], [0, 0, 5.64]]}, {"site": "O1", "mean": -1.76, "tensor": [[-1.23, 0, 0], [0, -1.71, 0], [0, 0, -2.35]]}, {"site": "O2", "mean": -2.1, "tensor": [[-1.31, 0, 0], [0, -2.9, -1.08], [0, -1.02, -2.09]]}], "infrared_active_frequencies_cm-1": [69, 108, 120, 122, 163, 184, 188, 302, 316, 426, 528, 556, 691, 752], "permittivity_that_each_adds": null, "other_optical_frequencies_cm-1": [-35, 41, 48, 56, 59, 70, 89, 97, 108, 113, 115, 115, 123, 124, 133, 137, 154, 158, 175, 221, 222, 224, 234, 283, 286, 301, 308, 322, 381, 403, 407, 425, 448, 450, 557, 605, 662, 662, 693, 697, 698, 812, 821, 825], "highest_polar_longitudinal_frequency_cm-1": 807}, "ground_state": {"method": "r²SCAN", "program": "dft", "energy_above_hull_meV_per_atom": 0, "magnetic_order": "none"}, "notes_on_the_results": {"notes": ["The static permittivity is too unsure to count as a result. A vibration at Γ is imaginary, at 35i cm⁻¹, so in r²SCAN the crystal would distort, unless zero-point motion or heat holds it. The ions' response holds only at a minimum. Moving the atoms along the vibration at 35i cm⁻¹ would lower the space group to P6_3/m. As calculated, the static permittivity would be 11.1 in the plane of a and b and 15.7 along c, with a mean of 12.6.", "The lowest optical vibration's kinetic energy is 100% O, and the highest one's 94% O.", "By site, the lowest vibration's kinetic energy is 75% O2 and 25% O1.", "The structure's symmetry forbids piezoelectricity."]}, "run_times": {"this_property": ["r²SCAN DFPT Γ-point phonons, permittivity and Born charges with their ground state (30 atoms, 32 k-points, further k-points of its own for the field's response): 6.9 min on 4 vCPUs (Intel Xeon 6975P-C)."]}}